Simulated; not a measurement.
{"formula": "HfFe3Ge2", "space_group": "P6_3/mmc", "property": "relaxed structure and formation energy", "method": {"name": "r²SCAN", "program": "dft", "known_error": "On magnetic metals in our tests, it missed measured formation enthalpies by 0.08 eV per atom and volumes by 2% on average. Its competing phases and elements may have used any of our builds. Put on one zero, their energies agreed within 0.13 meV per atom in nine of ten, but about one magnetic run in fifty ended in another state."}, "notes": ["A learned potential took the relaxation's first steps, and DFT finished it. No distortion of lower symmetry was looked for, except any that an order of spins or orbitals brings, so the crystal may be unstable against one.", "The values with spin–orbit coupling rest on a further run, with no atom moved and the spins started along c. All the others leave it out.", "The hull is built from a list of measured and predicted phases of these elements, in the same method. Most of those were relaxed by a learned potential and then loosely by DFT, which in a few left the potential's cell as it was.", "In our tests the cohesive energies of 22 transition metals missed by 0.4 eV per atom on average, and a compound carries its elements' errors in proportion.", "The states at the Fermi level are averaged over about 0.1 eV.", "A label such as Fe1 counts that element's sites, in the structure's order.", "The formation energy is relative to hcp Hf, ferromagnetic bcc Fe and diamond Ge.", "Our list of phases has no other structure of this formula, so none was compared.", "r²SCAN puts the magnetic metals Cr, Fe and Co too low in energy beside many of their compounds, so one that has been made can seem unstable, most of all where that element is among its competing phases. In our tests, the formation energies of CoSb, Co₂P, Zr₂Co, HfCo₂, FeGe, FeSi and Cr₃Si lay about 0.1 to 0.2 eV per atom above measured ones, but those of Pt's alloys with Cr or Fe (CrPt₃, FePt, FePt₃ and Fe₃Pt) lay about as far below.", "r²SCAN can give a metal moments that are too large, or that the real one lacks, and can choose the wrong order."], "values": {"formation_energy_eV_per_atom": -0.241, "energy_above_hull_meV_per_atom": 72, "cohesive_energy_eV_per_atom": 4.93, "band_gap_eV": 0.0, "states_at_fermi_level_per_eV_per_atom": 0.56, "unenhanced_sommerfeld_coefficient_mJ_per_K2_per_mol_of_atoms": 1.32, "density_g_per_cm3": 9.49, "volume_Å3_per_atom": 14.33, "magnetic_order": "antiferromagnetic", "kind_of_order_is_decided_in_this_method": true, "net_moment_μB_per_formula_unit": 0.0, "formation_energy_with_spin_orbit_eV_per_atom": -0.24, "band_gap_with_spin_orbit_eV": 0.0, "states_at_fermi_level_with_spin_orbit_per_eV_per_atom": 0.56, "dimensions_of_bonding": 3, "is_polar": false, "nearest_neighbours_Å": {"Fe–Ge": 2.38, "Fe–Fe": 2.49, "Hf–Ge": 2.8}, "neighbours": {"Hf": "6 Ge at 2.80 Å and 8 Fe (2 at 3.11 and 6 at 3.16 Å)", "Fe1": "6 Fe at 2.49 Å, 6 Ge at 2.77 Å and 2 Hf at 3.11 Å", "Fe2": "4 Ge (3 at 2.38 and 1 at 2.48 Å), 3 Fe at 2.49 Å and 3 Hf at 3.16 Å [3 more Fe at 2.99 Å]", "Ge": "7 Fe (3 at 2.38, 1 at 2.48 and 3 at 2.77 Å) and 3 Hf at 2.80 Å"}, "shortest_distances_of_other_pairs_Å": {"Ge–Ge": 3.17, "Hf–Hf": 4.0}, "lowest_mixture_of_other_formulas": [{"formula": "HfFeGe", "space_group": "Pnma", "share_of_atoms": 0.45, "formation_energy_eV_per_atom": -0.557, "structure_is_from": "our own calculations"}, {"formula": "Fe3Ge", "space_group": "Pm-3m", "share_of_atoms": 0.333, "formation_energy_eV_per_atom": -0.075, "structure_is_from": "the Materials Project"}, {"formula": "HfFe6Ge6", "space_group": "P6/mmm", "share_of_atoms": 0.217, "formation_energy_eV_per_atom": -0.174, "structure_is_from": "the Materials Project"}], "energy_above_that_mixture_meV_per_atom": 72}, "structure": {"cell": {"a": 3.996, "c": 12.437}, "sites": [["Hf", "2b", 0, 0, 0.25], ["Fe", "2a", 0, 0, 0], ["Fe", "4f", "1/3", "2/3", 0.0764], ["Ge", "4f", "1/3", "2/3", 0.6226]], "relaxed_in": "r²SCAN", "before_relaxation": {"source": "a calculated one from the Alexandria database", "space_group": "P6_3/mmc", "cell": {"a": 3.99, "c": 12.294}, "sites": [["Hf", "2b", 0, 0, 0.25], ["Fe", "2a", 0, 0, 0], ["Fe", "4f", "1/3", "2/3", 0.0738], ["Ge", "4f", "1/3", "2/3", 0.6224]]}}, "run_times": {"relaxation_and_ground_state": ["The learned potential PET-OMat, first guess at the structure, which DFT may not use (12 atoms): 13 s on 4 vCPUs (AMD EPYC).", "r²SCAN single point, 9 runs (12 atoms): from 16 s to 2.4 min (both of those: 400 k-points, spin-polarised, light settings) on 4 vCPUs (Intel Xeon), summing to 6.3 min.", "r²SCAN single point, 18 runs (spin-polarised): from 5 s (12 atoms, 400 k-points, light settings) to 26 s (24 atoms, 200 k-points, light settings) on 16 vCPUs (AMD EPYC), summing to 4.0 min.", "r²SCAN relaxation, 3 runs (spin-polarised): from 9 s (12 atoms, 300 k-points, 6 steps) to 30 s (24 atoms, 112 k-points, 7 steps) on 16 vCPUs (AMD EPYC), summing to 48 s.", "r²SCAN single point with band energies (12 atoms, 588 k-points, bands at 206 k-points, spin-polarised): 33 s on 16 vCPUs (AMD EPYC).", "r²SCAN single point with density of states (12 atoms, 192 k-points, 1,536-point k-mesh for the density of states, spin-polarised): 12 s on 16 vCPUs (AMD EPYC).", "r²SCAN+SOC single point with density of states (12 atoms, 192 k-points, 1,536-point k-mesh for the density of states): 35 s on 16 vCPUs (AMD EPYC).", "Together these used 2.1 vCPU-hours."]}}